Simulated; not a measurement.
{"formula": "GdVO3", "space_group": "Pnma", "property": "electric field gradients and quadrupole couplings", "method": {"name": "r²SCAN+U (U = 1 eV on V)", "program": "dft", "known_error": "In our tests on 74 crystals, none a known magnet or with a U, 83 quadrupole couplings lay typically 10% from the measured ones, but small ones can be far off, and in four salts with nearly degenerate d orbitals Fe's Mössbauer splittings were mostly 1.6 to 3 times too large."}, "notes": ["The gradients are for atoms at rest. Vzz is the tensor's principal value of largest size. A coupling is the size of eQVzz/h, for the isotope's tabulated quadrupole moment Q (Stone, IAEA, INDC(NDS)-0833, 2021). A site's number counts its element's sites in the structure's order.", "Spin–orbit coupling is left out, which can move the gradients at and beside Gd. In our tests it moved some heavy elements' by next to nothing, and Bi's in Bi₂Se₃ by over half.", "The gradient at Gd is less sure than the known error says: in our tests on three metals, Gd's was 0.4 to 1.6 times the measured one.", "The gradients are those of the magnetic state, whose order, uneven filling of the orbitals or slight distortion can give a site a gradient or an asymmetry that the structure's symmetry forbids. Where it makes a site's atoms differ, the largest is given. An NQR line leaves out the hyperfine field of that order, which would split it.", "The remaining notes are on the crystal's structure and ground state.", "In our tests on oxides, the gap in r²SCAN with a U missed measured ones by 0.5 eV on average, and was about as often too wide as too narrow.", "r²SCAN+U can choose the wrong magnetic order, or give one to a crystal that really has none."], "caution": "The crystal's structure or ground state is in some doubt; see the notes after the results.", "structure": {"cell": {"a": 5.702, "b": 7.59, "c": 5.33}, "sites": [["Gd", "4c", 0.0676, 0.25, 0.4821], ["V", "4a", 0, 0, 0], ["O", "4c", 0.4625, 0.25, 0.6054], ["O", "8d", 0.1918, 0.5531, 0.6988]], "relaxed_in": "r²SCAN+U (U = 1 eV on V)", "starting_structure": "a calculated one from the Materials Project"}, "values": {"sites": {"Gd": {"Vzz_1e21_V_per_m2": -13.9, "asymmetry": 0.03, "isotope": "155Gd", "quadrupole_coupling_size_MHz": 426, "highest_NQR_line_MHz": 213}, "V": {"Vzz_1e21_V_per_m2": -6.29, "asymmetry": 0.24, "Vzz_axis": "towards a neighbouring O", "isotope": "51V", "quadrupole_coupling_size_MHz": 7.91, "highest_NQR_line_MHz": 1.69}, "O1": {"Vzz_1e21_V_per_m2": -2.87, "asymmetry": 0.64, "isotope": "17O", "quadrupole_coupling_size_MHz": 1.77, "highest_NQR_line_MHz": 0.499}, "O2": {"Vzz_1e21_V_per_m2": -3.38, "asymmetry": 0.55, "isotope": "17O", "quadrupole_coupling_size_MHz": 2.09, "highest_NQR_line_MHz": 0.596}}}, "ground_state": {"method": "r²SCAN+U", "program": "dft", "energy_above_hull_meV_per_atom": 0, "magnetic_order": "ferrimagnetic"}, "notes_on_the_results": {"notes": ["By Löwdin's projections, V's d orbitals hold 3.30 electrons, and dxy + dx²−y² − (dxz + dyz)/2 − dz² is −0.66, with z along the axis of Vzz. These counts move charge from anions to cations, so they compare only between sites with like neighbours, and to about 0.03 electron. A positive imbalance makes Vzz more positive, but uneven p orbitals, which aren't counted, often outweigh it.", "The remaining notes are on the crystal's structure and ground state.", "The electrons with a U may settle in several states, and this is the lowest that a search found in this cell."]}, "run_times": {"this_property": ["r²SCAN+U single point with electric field gradients (20 atoms, 180 k-points, spin-polarised): 42 s on 16 vCPUs (AMD EPYC).", "r²SCAN+U single point (20 atoms, 180 k-points, spin-polarised): 55 s on 16 vCPUs (AMD EPYC).", "Together these used 26 vCPU-minutes."]}}